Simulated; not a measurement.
{"formula": "SnGeS3", "space_group": "P2_1/c", "property": "relaxed structure and ground state", "method": {"name": "r²SCANh", "program": "dft", "in_general": "The crystal is relaxed with density functional theory in a plane-wave PAW code, using r²SCANh, a hybrid of r²SCAN with a tenth of exact exchange, with spin. DFT starts from a learned potential's guess (PET-MAD or PET-OMat) where that lies near the starting structure, and from the starting structure too where the guess goes far. A few collinear magnetic orders are tried wherever a moment survives, and the relaxation keeps the starting symmetry unless such an order lowers it. All this is at 0 K, for perfectly ordered crystals, without zero-point energy, spin–orbit coupling, a Hubbard U or long-range dispersion forces. Here r²SCAN relaxes each crystal first and searches its magnetic orders. r²SCANh then relaxes it again on a coarser k-mesh, and its energy is corrected to the usual mesh by the change that r²SCAN shows between the two. That leaves an error of about 2 meV per atom in an insulator, and up to 20 in a metal. Where both functionals give a crystal no moments and a gap of over 0.15 eV, and r²SCAN shows that the coarser mesh displaces its structure, that is corrected in the same way."}, "values": {"volume_Å3_per_atom": 26.82, "density_g_per_cm3": 3.56, "formation_energy_eV_per_atom": -0.45, "band_gap_eV": 2.55, "least_direct_gap_eV": 2.55, "magnetic_order": "none"}, "structure": {"cell": {"a": 7.547, "b": 10.834, "c": 6.832, "beta": 106.21}, "sites": [["Sn", "4e", 0.133, 0.0564, 0.284], ["Ge", "4e", 0.2998, 0.7217, 0.4838], ["S", "4e", 0.0502, 0.6647, 0.9006], ["S", "4e", 0.2098, 0.5274, 0.4277], ["S", "4e", 0.5076, 0.2324, 0.7015]], "relaxed_in": "r²SCANh", "starting_structure": "a measured one from the Crystallography Open Database", "before_relaxation": {"space_group": "P2_1/c", "cell": {"a": 7.27, "b": 10.197, "c": 6.846, "beta": 105.34}, "sites": [["Sn", "4e", 0.1247, 0.0815, 0.2738], ["Ge", "4e", 0.3189, 0.7084, 0.4967], ["S", "4e", 0.0519, 0.6783, 0.9191], ["S", "4e", 0.2241, 0.5054, 0.4132], ["S", "4e", 0.4874, 0.2158, 0.6856]]}}, "measured": ["Measured at an unlisted temperature: a = 7.270 Å, b = 10.197 Å, c = 6.846 Å and β = 105.34° (Sejkora et al., European Journal of Mineralogy, 2001; COD 9005509). The relaxed volume is 9.6% larger. In the measured cell, the relaxed fractional coordinates put every atom within 0.28 Å of its measured place."], "notes_on_the_results": {"notes": ["Relaxed SnGeS₃: space group P2_1/c, 20 atoms in the primitive cell, 26.82 Å³ per atom, 3.56 g/cm³", "Neighbours: Sn has 4 S at 2.61 to 3.10 Å [SnS₄, all to one side, with angles of 77 to 165°; 1 more S at 3.41 Å]. Ge has 4 S at 2.19 to 2.24 Å [GeS₄ tetrahedron, angles 100 to 120°]. S1 has 1 Ge at 2.19 Å and 2 Sn at 2.65 and 3.10 Å. S2 has 1 Ge at 2.21 Å and 2 Sn at 2.61 and 2.81 Å. S3 has 2 Ge at 2.23 and 2.24 Å (102° apart). The shortest Ge–Ge distance is 3.47 Å and Sn–Ge 3.73 Å.", "The strongest bonds, judged by their lengths, form layers, and the shortest contact between those is Sn–S at 3.80 Å.", "DFT ends in this structure both from the starting structure and from a learned potential's guess. Those two relaxations were in r²SCAN, from whose result r²SCANh went on.", "Formation energy: −0.450 eV per atom, from grey Sn (space group Fd-3m), Ge (space group Fd-3m) and orthorhombic S₈ (space group Fddd).", "Magnetism: no moments.", "r²SCAN had relaxed the crystal to 26.71 Å³ per atom.", "Band gap (r²SCANh): 2.55 eV, direct, at the zone-boundary point k = (0.5, 0, 0). On this structure r²SCAN's gap is 2.05 eV, and direct. Here k is in the reciprocal axes of the conventional cell."]}, "run_times": {"this_calculation": ["r²SCAN single point, 3 runs (20 atoms): from 7 s (12 k-points) to 16 s (20 k-points, spin-polarised) on 4 vCPUs (AMD EPYC), summing to 39 s.", "r²SCAN single point (20 atoms, 90 k-points): 8 s on 16 vCPUs (AMD EPYC).", "r²SCAN relaxation, 4 runs (20 atoms): from 6 s (12 k-points, 6 steps) to 16 s (12 k-points, 10 steps) on 16 vCPUs, summing to 44 s.", "r²SCANh relaxation (20 atoms, 12 k-points, 7 steps): 63 s on 16 vCPUs (AMD EPYC).", "r²SCAN single point with band energies, 2 runs (20 atoms, 20 k-points): 5 s (bands at 29 k-points) and 9 s (bands at 69 k-points) on 16 vCPUs (AMD EPYC).", "r²SCAN single point with band energies (20 atoms, 20 k-points, bands at 11 k-points): 12 s on 4 vCPUs (AMD EPYC).", "r²SCANh single point with band energies (20 atoms, 24 k-points, bands at 3 k-points): 22 s on 32 vCPUs (AMD EPYC).", "Together these used 50 vCPU-minutes."]}}